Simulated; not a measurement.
{"formula": "CdAs", "space_group": "Pbca", "property": "pair of antisites", "of": {"defect": "As and Cd on each other's sites", "charge": 0}, "method": {"name": "r²SCAN supercell, relaxed in a fixed cell", "program": "dft", "known_error": "It wasn't checked against measurement; in our tests larger cells changed it by up to 0.52 eV, and may change it by more where the two atoms aren't neighbours or leave their sites."}, "notes": ["Two nearby atoms of unlike elements, from among As and Cd, were exchanged in a supercell of 64 atoms that repeats every 12.1 Å, and all atoms were relaxed in the fixed cell.", "Only the neutral defect was calculated, though in a crystal with a gap a charged one may cost less."], "caution": "The crystal's structure or ground state is in some doubt; see the notes after the results.", "structure": {"cell": {"a": 6.038, "b": 7.852, "c": 8.086}, "sites": [["Cd", "8c", 0.0456, 0.1301, 0.1383], ["As", "8c", 0.1331, 0.5648, 0.9047]], "relaxed_in": "r²SCAN", "starting_structure": "a calculated one from the Materials Project"}, "values": {"energy_to_exchange_two_nearby_atoms_eV": 2.25}, "ground_state": {"method": "r²SCAN", "program": "dft", "energy_above_hull_meV_per_atom": 11, "magnetic_order": "none"}, "notes_on_the_results": {"notes": ["The cheapest pair is As–Cd (2.65 Å), whose exchange takes 2.25 eV.", "The mean distance to the atoms that were nearest to each site goes from 2.60 to 2.75 Å with Cd on As's site (2 As and 1 Cd, which end at 2.68 to 2.90 Å) and from 2.76 to 2.78 Å with As on Cd's site (1 Cd and 3 As, which end at 2.49 to 3.41 Å). Those atoms are each site's nearest before the swap, and needn't be so afterwards. The only distance that shortens by 0.4 Å or more, to under 3.6 Å, is As–Cd, from 3.76 to 3.08 Å.", "The crystal's gap in r²SCAN is 0.41 eV, and the swap leaves no level deep in it, and no free electrons or holes.", "A learned potential (PET-OMat) gave DFT its first guesses, and found no other low minimum by pushing the atoms around this pair, leaving aside any in which it goes back. Also relaxed: As–Cd (2.69 Å), 0.06 eV higher; As–Cd (2.94 Å), 0.27 eV higher; As–Cd (2.76 Å), 0.34 eV higher.", "The remaining notes are on the crystal's structure and ground state.", "In r²SCAN, a gap as narrow as this crystal's is often half the real one, or less."]}, "run_times": {"this_property": ["The learned potential PET-OMat, relaxations of a supercell with an antisite pair (64 atoms, 4 defect positions): 41 s on 16 vCPUs (AMD EPYC).", "r²SCAN relaxation in a fixed cell, 5 runs (64 atoms, 2×2×2 k-mesh): from 74 s (5 steps) to 4.0 min (12 steps) on 16 vCPUs (AMD EPYC), summing to 12 min.", "r²SCAN single point, 10 runs (64 atoms): from 61 s (2×2×2 k-mesh, spin-polarised) to 2.2 min (3×3×3 k-mesh) on 16 vCPUs, summing to 15 min.", "r²SCAN single point, 2 runs (16 atoms): 19 s (32 k-points) and 40 s (108 k-points) on 4 vCPUs (Intel Xeon).", "Together these used 7.5 vCPU-hours.", "Its runs, timed or not, include those on the perfect crystal."]}}